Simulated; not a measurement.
{"formula": "Ho3CuGeS7", "space_group": "P6_3", "property": "dielectric response", "method": {"name": "r²SCAN perturbation theory, at 0 K", "program": "our DFT code", "known_error": "In our tests against measurements, in r²SCAN, electronic permittivities over 5, in transition metals' compounds, were typically 16% too high (12 crystals), and static ones under 20 in those compounds were 13% off (10, mostly measured at room temperature), but no tested crystal had 4f in the core without being an oxide."}, "notes": ["Our six compounds of Cu had electronic permittivities 15 to 38% too high.", "The indices and the reflectance, at normal incidence, hold well below the gap and above the vibrations, and the polarisability is by Clausius and Mossotti's relation. A single permittivity is a mean over directions, and the single index and the reflectance follow from the mean electronic permittivity. The principal indices are listed lowest first, and the birefringence is their spread.", "Tensors have x along a and y in the plane of a and b, and a Born tensor is that of the atom at its site's listed position, with a row for each direction of the field. An element's sites are numbered in the structure's order.", "The listed frequencies are harmonic, at Γ and transverse, with each degenerate set given once. Stability away from Γ wasn't calculated.", "The static permittivity is for a cell that keeps its shape, so it leaves out any part from a piezoelectric strain.", "The remaining notes are on the crystal's structure and ground state.", "Ho is calculated as trivalent, with its 4f electrons held in the core, so their moment and levels are left out. Its PAW file is pslibrary's, regenerated with an added f projector that was set by agreement with VASP.", "r²SCAN puts Cu's and Ag's filled d levels too high, so such a compound's gap is typically 0.6 to 1.1 eV too narrow, and can close."], "values": {"static_permittivity": 15.0, "electronic_permittivity": 7.12, "ionic_permittivity": 7.85, "refractive_index": 2.67, "principal_refractive_indices": [2.645, 2.679, 2.679], "birefringence": 0.034, "reflectance_below_the_gap": 0.207, "electronic_polarisability_Å3_per_formula_unit": 38.7, "static_permittivity_tensor": [[14.7, 0, 0], [0, 14.7, 0], [0, 0, 15.4]], "electronic_permittivity_tensor": [[7.18, 0, 0], [0, 7.18, 0], [0, 0, 7.0]], "born_charges_e": [{"site": "Ho", "mean": 3.99, "tensor": [[3.39, -0.13, -0.29], [-0.02, 4.85, -0.49], [-0.15, 0.07, 3.75]]}, {"site": "Cu", "mean": 0.25, "tensor": [[0.18, -0.03, 0], [0.03, 0.18, 0], [0, 0, 0.4]]}, {"site": "Ge", "mean": 2.94, "tensor": [[2.77, 0.16, 0], [-0.16, 2.77, 0], [0, 0, 3.28]]}, {"site": "S1", "mean": -2.13, "tensor": [[-1.97, -0.06, 0], [0.06, -1.97, 0], [0, 0, -2.46]]}, {"site": "S2", "mean": -2.09, "tensor": [[-2.39, 0.13, -0.12], [0.19, -2.13, 0.13], [-0.3, 0.09, -1.75]]}, {"site": "S3", "mean": -2.26, "tensor": [[-2.79, -0.08, -0.11], [-0.22, -1.58, 0.27], [-0.05, 0.21, -2.4]]}], "infrared_active_frequencies_cm-1": [45, 71, 76, 100, 114, 125, 134, 142, 182, 184, 209, 213, 223, 238, 241, 254, 297, 328, 339, 370, 388, 425], "permittivity_that_each_adds": [0.08, 0.41, 0.07, 0.32, 0.56, 1.17, 0.42, 0.14, 1.24, 0.23, 0.08, 0.04, 0.49, 0.19, 1.88, 0.17, 0.04, 0.03, 0.02, 0.01, 0.18, 0.09], "other_optical_frequencies_cm-1": [73, 79, 84, 85, 86, 97, 112, 124, 128, 159, 192, 200, 219, 229, 244, 255, 257, 283, 283, 317, 336, 371, 400, 424], "highest_polar_longitudinal_frequency_cm-1": 435}, "structure": {"cell": {"a": 9.761, "c": 5.861}, "sites": [["Ho", "6c", 0.1385, 0.3588, 0], ["Cu", "2a", 0, 0, 0.4235], ["Ge", "2b", "1/3", "2/3", 0.5808], ["S", "2b", "1/3", "2/3", 0.2062], ["S", "6c", 0.0971, 0.5751, 0.7412], ["S", "6c", 0.1042, 0.2598, 0.4477]], "relaxed_in": "r²SCAN", "starting_structure": "a calculated one from the Materials Project"}, "ground_state": {"method": "r²SCAN", "program": "our DFT code", "energy_above_hull_meV_per_atom": 0, "magnetic_order_without_4f_moments": "none"}, "notes_on_the_results": {"notes": ["Of the 7.85 that the ions add to the mean permittivity, 1.88 comes from the vibration at 241 cm⁻¹ (kinetic energy 85% S), 1.24 from that at 182 cm⁻¹ (74% S and 20% Ho) and 1.17 from that at 125 cm⁻¹ (44% Cu, 31% Ho and 26% S). The lowest vibration that adds 0.1 or more is at 71 cm⁻¹ (84% Cu and 12% Ho), and adds 0.41. The polar vibrations' mean frequency, weighted by what each adds and taken over inverse squares, is 145 cm⁻¹. That leaves out those under 71 cm⁻¹, which together add only 0.08.", "The lowest optical vibration's kinetic energy is 86% Ho and 12% S, and the highest one's 73% S and 27% Ge."]}, "run_times": {"this_property": ["Our DFT code, r²SCAN DFPT Γ-point phonons, permittivity and Born charges with their ground state (24 atoms, 45 k-points, 288-point k-mesh for the field's response in a reduced basis): 23 min on 16 vCPUs (AMD EPYC)."]}}